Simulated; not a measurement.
{"formula": "Rb3Y2ScTe6", "space_group": "C2/m", "property": "refractive index and optical absorption", "method": {"name": "r²SCAN with spin–orbit coupling, by independent particles, with the shift that would give HSE06's gap without the coupling, and without excitons, local fields or phonons", "program": "dft", "known_error": "In our tests it missed 15 measured gaps of compounds of Tl, Pb or Bi by 0.4 eV on average, mostly too low, and eight refractive indices were 4% too high."}, "notes": ["Each transition is smeared by 0.1 eV, which limits how well an onset is placed.", "The onsets share the error of HSE06's gap. In our tests on 150 semiconductors to which it gave 1 to 4 eV, HSE06 missed the measured gap by 0.3 eV on average, and was up to about 1 eV too narrow in ionic ones.", "The remaining notes are on the crystal's structure and ground state.", "The gap in r²SCAN+rVV10 is typically 20 to 30% too narrow, by our tests.", "With spin–orbit coupling a gap in r²SCAN+rVV10 is usually too narrow, so it needn't be nearer the real one than the gap without."], "structure": {"cell": {"a": 7.671, "b": 13.286, "c": 8.799, "beta": 106.91}, "sites": [["Rb", "2a", 0, 0, 0], ["Rb", "4g", 0, 0.3294, 0], ["Y", "4h", 0, 0.1662, 0.5], ["Sc", "2d", 0, 0.5, 0.5], ["Te", "4i", 0.2446, 0, 0.6996], ["Te", "8j", 0.2269, 0.3389, 0.6978]], "relaxed_in": "r²SCAN+rVV10", "starting_structure": "a calculated one from the Alexandria database"}, "values": {"refractive_index_at_long_wavelengths": 2.47, "electronic_permittivity": 6.1, "refractive_index_at_589_nm": 2.79, "refractive_index_at_589_nm_by_polarisation": {"perpendicular to the ab plane": 2.57, "along b": 2.9, "along a": 2.9}, "birefringence_at_long_wavelengths": 0.166, "birefringence_at_589_nm": 0.331, "abbe_number": null, "onset_of_direct_absorption_at_1_per_μm_eV": 2.38, "onset_above_band_gap_eV": 0.8, "onset_of_direct_absorption_at_10_per_μm_eV": 2.71, "direct_absorption_at_589_nm_per_μm": 0, "efficiency_of_an_ideal_solar_cell_0.5_μm_thick_by_direct_absorption_percent": 9.2}, "ground_state": {"method": "r²SCAN+rVV10", "program": "dft", "energy_above_hull_meV_per_atom": 5, "magnetic_order": "none"}, "notes_on_the_results": {"notes": ["Every transition is moved up by 0.61 eV, which without the coupling would make the least direct gap 2.58 eV, as in HSE06. The coupling narrows r²SCAN's least direct gap by 0.28 eV, to 1.69 eV, which the shift makes 2.30 eV. It narrows r²SCAN's band gap by 0.28 eV, and the same change turns the 1.86 eV in HSE06 into 1.58 eV.", "Some polarisation reaches 1 per μm at 2.35 eV, and at 2.58 eV all of them do, a spread of 0.22 eV. The first polarisation lies along a and the last perpendicular to the ab plane, 90° apart.", "Up to 9 eV, the mean ε₂, smoothed by 0.1 eV, has peaks of 6.3 at 3.4 eV, 6.7 at 5.3 eV and 7.0 at 6.4 eV.", "The mean index rises by 0.4742 from 656 to 486 nm, for an Abbe number of 3.8, which doesn't count, since the crystal absorbs at or near those wavelengths.", "Sunlight (AM1.5G) offers 26.2 mA/cm² above the band gap of 1.58 eV, of which a film 500 nm thick on a mirror, with no reflection at its front, absorbs 8.0 by direct transitions. With only the radiative loss of a perfect absorber with that gap, a film's efficiency would be 9.2%. With so indirect a gap a real film also absorbs with a phonon's help, as silicon does, and could be far more efficient.", "Without the coupling, by the same functional and shift, absorption would reach 1 per μm at 2.60 eV, which is 0.74 eV above its band gap of 1.86 eV; the spread between polarisations would be 0.25 eV; the index at 589 nm would be 2.75; a film's efficiency would be 7.1%."]}, "run_times": {"this_property": ["r²SCAN single point, 2 runs (12 atoms): 11 s (3×3×3 k-mesh) and 30 s (100 k-points) on 4 vCPUs (Intel Xeon).", "r²SCAN single point with band energies (12 atoms, 3×3×3 k-mesh, bands at 73 k-points): 11 s on 16 vCPUs (Intel Xeon).", "r²SCAN single point with band energies, 2 runs (12 atoms, 3×3×3 k-mesh): 13 s (bands at 8 k-points) and 25 s (bands at 33 k-points) on 4 vCPUs (Intel Xeon).", "HSE06 single point with band energies (12 atoms, 36 k-points, bands at 3 k-points): 24 s on 32 vCPUs (Intel Xeon).", "r²SCAN+SOC single point with band energies (12 atoms, 3×3×3 k-mesh, with a search for the band edges over many further k-points): 17 s on 16 vCPUs (Intel Xeon).", "r²SCAN+SOC single point with independent-particle optics (12 atoms, 63 k-points, 504-point k-mesh for the optics, 332 bands): 5.1 min on 16 vCPUs (AMD EPYC).", "r²SCAN single point with independent-particle optics (12 atoms, 63 k-points, 504-point k-mesh for the optics, 166 bands): 36 s on 16 vCPUs (AMD EPYC).", "r²SCAN single point with independent-particle optics (12 atoms, 45 k-points, 166 bands, k·p interpolation between the k-points): 2.1 min on 4 vCPUs (Intel Xeon).", "Together these used 2.1 vCPU-hours."]}}